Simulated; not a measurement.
{"formula": "K2Pd3As", "space_group": "R-3m", "property": "plasma frequency and Fermi velocity", "method": {"name": "r²SCAN", "program": "The DFT code and BoltzTraP2 26.3.1", "known_error": "In our tests on 28 metals, its plasma frequencies missed the measured ones by 13% in the median and were mostly too high, most of all in the magnets Fe and FeSn, at 1.7 and 2.6 times the measured."}, "notes": ["BoltzTraP2 interpolated the bands from 231 irreducible k-points. The sums over the Fermi surface are at 300 K, without spin–orbit coupling. The plasma frequency is Drude's, unscreened. All electrons are taken to have one mean free path λ, which isn't calculated. Correlations that make electrons heavier are left out."], "structure": {"cell": {"a": 5.774, "c": 12.281}, "sites": [["K", "6c", 0, 0, 0.378], ["Pd", "9d", 0.5, 0, 0.5], ["As", "3a", 0, 0, 0]], "relaxed_in": "r²SCAN", "starting_structure": "a calculated one from the Alexandria database"}, "values": {"plasma_frequency_eV": 3.54, "rms_fermi_velocity_1e5_m_per_s": 6.47, "resistivity_times_mean_free_path_1e-16_ohm_m2": 25.5, "lowest_plasma_frequency_eV": 3.5, "highest_plasma_frequency_eV": 3.57, "resistivity_times_mean_free_path_along_best_axis_1e-16_ohm_m2": 25.3, "resistivity_times_mean_free_path_along_worst_axis_1e-16_ohm_m2": 25.8}, "ground_state": {"method": "r²SCAN", "program": "dft", "energy_above_hull_meV_per_atom": 0, "magnetic_order": "none"}, "notes_on_the_results": {"notes": ["The plasma frequency is 3.57 eV in the ab plane and 3.50 along c, with a root mean square of 3.54. On their own k-mesh, these sums have 0.23 states per eV and atom at the Fermi level.", "The resistivity times λ is 25.3 × 10⁻¹⁶ Ω m² in the ab plane and 25.8 along c, with a harmonic mean of 25.5."]}, "run_times": {"this_property": ["r²SCAN single point with band energies, 2 runs (6 atoms, 500 k-points): 16 s (bands at 77 k-points) and 26 s (bands at 231 k-points) on 4 vCPUs (Intel Xeon).", "r²SCAN single point with band energies (6 atoms, 500 k-points, bands at 320 k-points): 15 s on 16 vCPUs (Intel Xeon).", "BoltzTraP2, band interpolation and Boltzmann transport, 2 runs (6 atoms): 5 s (3 bands, 77 irreducible k-points) and 5 s (4 bands, 231 irreducible k-points) on 4 vCPUs (Intel Xeon).", "Together these used 7.5 vCPU-minutes."]}}